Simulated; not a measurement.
{"formula": "BaMoAsO6", "space_group": "P312", "property": "band gap", "method": {"name": "HSE06, without phonons or spin–orbit coupling", "program": "dft", "known_error": "In our one test on a magnet of a 4d or 5d metal HSE06's gap was about 2 eV wider than the measured one, and in 44 magnetic insulators of 3d metals it missed by 0.7 eV on average."}, "notes": ["Those differ slightly, which adds to the error of any difference between the runs, and can by itself fail a check.", "Whether the gap is direct is judged in the zone of the magnetic cell, which is twice as large as the crystal's primitive cell and folds its bands.", "An atomic sphere holds only a third to three quarters of a 4d or 5d ion's spin.", "The remaining notes are on the crystal's structure and ground state.", "The gap in r²SCAN+U may be too narrow, but a U on Mo or W can also open a gap in a crystal that is really a metal.", "r²SCAN+U can choose the wrong magnetic order, or give one to a crystal that really has none.", "A U can give moments to a compound with one d electron that really has none, as it does the metal SrVO₃, and VO₂, whose ions really pair."], "caution": "Some of these results are doubtful; see the notes after them.", "values": {"band_gap_eV": 2.2, "gap_type": "indirect", "least_direct_gap_eV": 2.37, "sizes_of_the_largest_moments_within_atomic_spheres_μB": {"Mo": 0.52}}, "structure": {"cell": {"a": 5.158, "c": 5.677}, "sites": [["Ba", "1a", 0, 0, 0], ["Mo", "1d", "1/3", "2/3", 0.5], ["As", "1f", "2/3", "1/3", 0.5], ["O", "6l", 0.4106, 0.0175, 0.3107]], "relaxed_in": "r²SCAN+U (U = 2.7 eV on Mo)", "starting_structure": "a calculated one from the Alexandria database"}, "ground_state": {"method": "r²SCAN+U", "program": "dft", "energy_above_hull_meV_per_atom": 54, "band_gap_eV": 1.97, "magnetic_order": "antiferromagnetic"}, "notes_on_the_results": {"notes": ["HSE06 can hold up moments and open a false gap in a compound of a 4d or 5d metal that is really a metal, as many ruthenates and molybdates are."]}, "run_times": {"this_property": ["HSE06 single point with band energies (18 atoms, 32 k-points, bands at 1 k-point, spin-polarised): 71 s on 16 vCPUs (AMD EPYC).", "PBEsol+U single point, 2 runs (18 atoms, 12 k-points, spin-polarised): 8 to 14 s each on 4 vCPUs (AMD EPYC).", "PBEsol+U search for the lowest filling of the orbitals (18 atoms, 12 k-points, spin-polarised, light settings): 44 s on 4 vCPUs (AMD EPYC).", "HSE06 single point with band energies (18 atoms, 32 k-points, bands at 1 k-point, spin-polarised): 3.4 min on 16 vCPUs (AMD EPYC).", "Together these used 77 vCPU-minutes."]}}